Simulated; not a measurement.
{"series": "Responses to fields and strains: AlN with n Zn on cation sites and n Zr on cation sites, in a cell of 48 formula units, as a film at 0% strain", "what_changes": "the number n", "about": "These values are gathered from the members' own records, and the series may have further members that aren't given here. A pair of members is compared in the methods that have both. The methods disagree on it if two put it in opposite orders, each by more than any stated margin, and it's otherwise too close to tell if one is within that margin. Signs are counted likewise. A percentage is null where the mean size is within the margin. Agreement between methods doesn't show that they're right.", "quantities": [{"quantity": "the wurtzite phase's static permittivity along c", "methods_and_checks": ["DFT, for one domain at 0 K, from structures that the learned potential PET-MAD proposed. Each functional has its own relaxations. Against measurements, the static permittivity of stress-free cells in r²SCAN+rVV10 had errors of −35 to +15% (9 values) in AlN and its alloys."], "members": [{"member": "n = 0 (Al48N48)", "r²SCAN+rVV10": 9.15, "r²SCAN": 9.17, "PBEsol": 9.8, "LDA": 9.53}, {"member": "n = 4 (Al40Zn4Zr4N48)", "r²SCAN+rVV10": 11.69, "r²SCAN": 11.76, "PBEsol": 12.59, "LDA": 12.23}, {"member": "n = 8 (Al32Zn8Zr8N48)", "r²SCAN+rVV10": 13.8, "r²SCAN": 13.9, "PBEsol": 14.91, "LDA": 14.53}], "agreement": {"margin": 0.05, "all methods": {"on_each_member's_sign": {"agree": 3, "disagree": 0}, "on_each_pair's_order": {"agree": 3, "disagree": 0}}, "r²SCAN against r²SCAN+rVV10": {"on_each_member's_sign": {"agree": 3, "disagree": 0}, "on_each_pair's_order": {"agree": 3, "disagree": 0}, "mean_difference": 0.0633, "mean_absolute_difference_as_percent_of_the_mean_size": 0.5, "mean_absolute_difference_in_changes_between_members_as_percent_of_their_mean_size": 1.7}, "PBEsol against r²SCAN+rVV10": {"on_each_member's_sign": {"agree": 3, "disagree": 0}, "on_each_pair's_order": {"agree": 3, "disagree": 0}, "mean_difference": 0.887, "mean_absolute_difference_as_percent_of_the_mean_size": 7.7, "mean_absolute_difference_in_changes_between_members_as_percent_of_their_mean_size": 9.9}, "LDA against r²SCAN+rVV10": {"on_each_member's_sign": {"agree": 3, "disagree": 0}, "on_each_pair's_order": {"agree": 3, "disagree": 0}, "mean_difference": 0.55, "mean_absolute_difference_as_percent_of_the_mean_size": 4.8, "mean_absolute_difference_in_changes_between_members_as_percent_of_their_mean_size": 7.5}}}, {"quantity": "the wurtzite phase's e33, in C/m²", "methods_and_checks": ["DFT, for one domain at 0 K, from structures that the learned potential PET-MAD proposed. Each functional has its own relaxations. Against measurements, the constants e of stress-free cells in r²SCAN+rVV10 had errors of −13 to +24% (14 values) in AlN and its alloys."], "members": [{"member": "n = 0 (Al48N48)", "r²SCAN+rVV10": 1.51, "r²SCAN": 1.47, "PBEsol": 1.59, "LDA": 1.65}, {"member": "n = 4 (Al40Zn4Zr4N48)", "r²SCAN+rVV10": 1.76, "r²SCAN": 1.7, "PBEsol": 1.87, "LDA": 1.95}, {"member": "n = 8 (Al32Zn8Zr8N48)", "r²SCAN+rVV10": 2.09, "r²SCAN": 2.01, "PBEsol": 2.22, "LDA": 2.33}], "agreement": {"margin": 0.015, "all methods": {"on_each_member's_sign": {"agree": 3, "disagree": 0}, "on_each_pair's_order": {"agree": 3, "disagree": 0}}, "r²SCAN against r²SCAN+rVV10": {"on_each_member's_sign": {"agree": 3, "disagree": 0}, "on_each_pair's_order": {"agree": 3, "disagree": 0}, "mean_difference": -0.06, "mean_absolute_difference_as_percent_of_the_mean_size": 3.4, "mean_absolute_difference_in_changes_between_members_as_percent_of_their_mean_size": 6.9}, "PBEsol against r²SCAN+rVV10": {"on_each_member's_sign": {"agree": 3, "disagree": 0}, "on_each_pair's_order": {"agree": 3, "disagree": 0}, "mean_difference": 0.107, "mean_absolute_difference_as_percent_of_the_mean_size": 6.0, "mean_absolute_difference_in_changes_between_members_as_percent_of_their_mean_size": 8.6}, "LDA against r²SCAN+rVV10": {"on_each_member's_sign": {"agree": 3, "disagree": 0}, "on_each_pair's_order": {"agree": 3, "disagree": 0}, "mean_difference": 0.19, "mean_absolute_difference_as_percent_of_the_mean_size": 10.6, "mean_absolute_difference_in_changes_between_members_as_percent_of_their_mean_size": 17.2}}}, {"quantity": "the wurtzite phase's d33 with its plane clamped, in pm/V", "methods_and_checks": ["DFT, for one domain at 0 K, from structures that the learned potential PET-MAD proposed. Each functional has its own relaxations. Against measurements, the constants d of stress-free cells in r²SCAN+rVV10 had errors of −22 to +28% (9 values) in AlN and its alloys."], "members": [{"member": "n = 0 (Al48N48)", "r²SCAN+rVV10": 3.93, "r²SCAN": 3.82, "PBEsol": 4.48, "LDA": 4.44}, {"member": "n = 4 (Al40Zn4Zr4N48)", "r²SCAN+rVV10": 5.46, "r²SCAN": 5.27, "PBEsol": 6.3, "LDA": 6.28}, {"member": "n = 8 (Al32Zn8Zr8N48)", "r²SCAN+rVV10": 7.85, "r²SCAN": 7.56, "PBEsol": 9.18, "LDA": 9.18}], "agreement": {"margin": 0.05, "all methods": {"on_each_member's_sign": {"agree": 3, "disagree": 0}, "on_each_pair's_order": {"agree": 3, "disagree": 0}}, "r²SCAN against r²SCAN+rVV10": {"on_each_member's_sign": {"agree": 3, "disagree": 0}, "on_each_pair's_order": {"agree": 3, "disagree": 0}, "mean_difference": -0.197, "mean_absolute_difference_as_percent_of_the_mean_size": 3.4, "mean_absolute_difference_in_changes_between_members_as_percent_of_their_mean_size": 4.6}, "PBEsol against r²SCAN+rVV10": {"on_each_member's_sign": {"agree": 3, "disagree": 0}, "on_each_pair's_order": {"agree": 3, "disagree": 0}, "mean_difference": 0.907, "mean_absolute_difference_as_percent_of_the_mean_size": 15.8, "mean_absolute_difference_in_changes_between_members_as_percent_of_their_mean_size": 19.9}, "LDA against r²SCAN+rVV10": {"on_each_member's_sign": {"agree": 3, "disagree": 0}, "on_each_pair's_order": {"agree": 3, "disagree": 0}, "mean_difference": 0.887, "mean_absolute_difference_as_percent_of_the_mean_size": 15.4, "mean_absolute_difference_in_changes_between_members_as_percent_of_their_mean_size": 20.9}}}, {"quantity": "the wurtzite phase's thickness coupling kt², in %", "methods_and_checks": ["DFT, for one domain at 0 K, from structures that the learned potential PET-MAD proposed. Each functional has its own relaxations. Against measurements, the coupling of stress-free cells in r²SCAN+rVV10 had errors of −4 to +94% (7 values) in AlN and its alloys."], "members": [{"member": "n = 0 (Al48N48)", "r²SCAN+rVV10": 6.8, "r²SCAN": 6.5, "PBEsol": 7.6, "LDA": 8.0}, {"member": "n = 4 (Al40Zn4Zr4N48)", "r²SCAN+rVV10": 8.5, "r²SCAN": 7.9, "PBEsol": 9.5, "LDA": 10.1}, {"member": "n = 8 (Al32Zn8Zr8N48)", "r²SCAN+rVV10": 11.8, "r²SCAN": 11.0, "PBEsol": 13.4, "LDA": 14.2}], "agreement": {"margin": 0.15, "all methods": {"on_each_member's_sign": {"agree": 3, "disagree": 0}, "on_each_pair's_order": {"agree": 3, "disagree": 0}}, "r²SCAN against r²SCAN+rVV10": {"on_each_member's_sign": {"agree": 3, "disagree": 0}, "on_each_pair's_order": {"agree": 3, "disagree": 0}, "mean_difference": -0.567, "mean_absolute_difference_as_percent_of_the_mean_size": 6.3, "mean_absolute_difference_in_changes_between_members_as_percent_of_their_mean_size": 10.0}, "PBEsol against r²SCAN+rVV10": {"on_each_member's_sign": {"agree": 3, "disagree": 0}, "on_each_pair's_order": {"agree": 3, "disagree": 0}, "mean_difference": 1.13, "mean_absolute_difference_as_percent_of_the_mean_size": 12.5, "mean_absolute_difference_in_changes_between_members_as_percent_of_their_mean_size": 16.0}, "LDA against r²SCAN+rVV10": {"on_each_member's_sign": {"agree": 3, "disagree": 0}, "on_each_pair's_order": {"agree": 3, "disagree": 0}, "mean_difference": 1.73, "mean_absolute_difference_as_percent_of_the_mean_size": 19.2, "mean_absolute_difference_in_changes_between_members_as_percent_of_their_mean_size": 24.0}}}, {"quantity": "the wurtzite phase's C33, in GPa", "methods_and_checks": ["DFT, for one domain at 0 K, from structures that the learned potential PET-MAD proposed. Each functional has its own relaxations. Against measurements, the stiffness of stress-free cells in r²SCAN+rVV10 had errors of −16 to +14% (19 values) in AlN and its alloys."], "members": [{"member": "n = 0 (Al48N48)", "r²SCAN+rVV10": 384.0, "r²SCAN": 384.0, "PBEsol": 354.0, "LDA": 371.0}, {"member": "n = 4 (Al40Zn4Zr4N48)", "r²SCAN+rVV10": 323.0, "r²SCAN": 322.0, "PBEsol": 296.0, "LDA": 310.0}, {"member": "n = 8 (Al32Zn8Zr8N48)", "r²SCAN+rVV10": 266.0, "r²SCAN": 266.0, "PBEsol": 242.0, "LDA": 253.0}], "agreement": {"margin": 1.5, "all methods": {"on_each_member's_sign": {"agree": 3, "disagree": 0}, "on_each_pair's_order": {"agree": 3, "disagree": 0}}, "r²SCAN against r²SCAN+rVV10": {"on_each_member's_sign": {"agree": 3, "disagree": 0}, "on_each_pair's_order": {"agree": 3, "disagree": 0}, "mean_difference": -0.333, "mean_absolute_difference_as_percent_of_the_mean_size": 0.1, "mean_absolute_difference_in_changes_between_members_as_percent_of_their_mean_size": 0.8}, "PBEsol against r²SCAN+rVV10": {"on_each_member's_sign": {"agree": 3, "disagree": 0}, "on_each_pair's_order": {"agree": 3, "disagree": 0}, "mean_difference": -27.0, "mean_absolute_difference_as_percent_of_the_mean_size": 8.3, "mean_absolute_difference_in_changes_between_members_as_percent_of_their_mean_size": 5.1}, "LDA against r²SCAN+rVV10": {"on_each_member's_sign": {"agree": 3, "disagree": 0}, "on_each_pair's_order": {"agree": 3, "disagree": 0}, "mean_difference": -13.0, "mean_absolute_difference_as_percent_of_the_mean_size": 4.0, "mean_absolute_difference_in_changes_between_members_as_percent_of_their_mean_size": 0.0}}}]}